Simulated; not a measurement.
{"formula": "PtSe2Br2", "space_group": "C2/m", "property": "band gap", "method": {"name": "HSE06, without phonons or spin–orbit coupling, but for the values that name the coupling", "program": "dft", "known_error": "In our tests on nine compounds of Pd, Pt or Ir without moments, none an oxide, fluoride or chloride, HSE06 missed the measured gap by 0.3 eV on average, either way."}, "notes": ["HSE06's band edges were sought on its k-mesh, at points where the ground state's bands lie at or near their edges, and where its own levels pointed to a narrower gap. So a place that symmetry doesn't fix is usually taken from those bands, and is only rough.", "The change that spin–orbit coupling makes to the gap is from HSE06 made self-consistent with it.", "Coordinates of k are in the reciprocal axes of the conventional cell."], "values": {"band_gap_eV": 1.36, "gap_type": "indirect", "valence_top_at": "zone-boundary point k = (1, 0, −0.5)", "conduction_bottom_at": "near k = (0, 0.4, 0)", "least_direct_gap_eV": 1.49, "least_direct_gap_at": "zone-boundary point k = (1, 0, −0.5)", "band_gap_with_spin_orbit_eV": 1.38, "least_direct_gap_with_spin_orbit_eV": 1.48}, "structure": {"cell": {"a": 14.173, "b": 3.78, "c": 4.665, "beta": 98.9}, "sites": [["Pt", "2a", 0, 0, 0], ["Se", "4i", 0.4417, 0, 0.2846], ["Br", "4i", 0.1666, 0, 0.2578]], "relaxed_in": "r²SCAN+rVV10", "starting_structure": "a guess, made by putting other elements into another crystal's structure, and relaxing or resizing it with learned potentials"}, "ground_state": {"method": "r²SCAN+rVV10", "program": "dft", "energy_above_hull_meV_per_atom": 0, "band_gap_eV": 0.94, "band_gap_with_spin_orbit_eV": 0.95, "magnetic_order": "none"}, "run_times": {"this_property": ["HSE06 single point with band energies, 2 runs (5 atoms): 7 s (36 k-points, bands at 2 k-points) and 25 s (120 k-points, bands at 6 k-points) on 16 vCPUs.", "HSE06 single point (5 atoms, 120 k-points): 12 s on 16 vCPUs (AMD EPYC).", "HSE06+SOC single point with band energies (5 atoms, 36 k-points, bands at 2 k-points): 33 s on 16 vCPUs (Intel Xeon).", "Together these used 21 vCPU-minutes."]}}